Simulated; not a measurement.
{"formula": "Tl2CuPdF6", "space_group": "I4/mmm", "property": "magnetic ground state among collinear orders", "method": {"name": "r²SCAN+U (U = 3 eV on Cu)", "program": "dft", "known_error": "It can choose the wrong order, or give one to a crystal that really has none, and on three antiferromagnets of divalent Cu in our tests, r²SCAN with a U made the strongest coupling 1.3 to 1.9 times the measured one. Its competing phases and elements may have used any of our builds. Put on one zero, their energies agreed within 0.13 meV per atom in nine of ten, but about one magnetic run in fifty ended in another state."}, "notes": ["The moments are spins alone, and a site's is that within a sphere whose radius is about 0.4 of its atom's shortest bond.", "A label such as F1 counts that element's sites, in the structure's order.", "The values with spin–orbit coupling rest on a further run, with no atom moved and the spins started along c. All the others leave it out.", "Where Cu is beyond divalent, the gap and the moments can be false: r²SCAN with a U gave both to LaCuO₃, whose films are paramagnetic metals (Wang et al., arXiv:2504.07369, 2025).", "With a U, an order of the d orbitals can distort a crystal far more than it really does."], "caution": "Some of these results are doubtful; see the notes after them.", "values": {"magnetic_order": "antiferromagnetic", "kind_of_order_is_decided_in_this_method": true, "net_moment_μB_per_formula_unit": 0.0, "site_moments_μB": {"Cu": [0.75, -0.75], "Pd": [1.34, -1.34], "F1": [0.07, -0.07]}, "with_spin_orbit": {"sizes_of_spin_moments_μB": {"Cu": 0.75, "Pd": 1.33}}, "without_it_on_the_same_k_points": {"sizes_of_spin_moments_μB": {"Cu": 0.75, "Pd": 1.34}}, "list_of_orders": [{"order": "the ground state's order (spins opposed in all of the Cu–Pd pairs at 4.11 Å and none at 4.43 Å)", "energy_meV_per_magnetic_atom": -11.9}, {"order": "Cu opposed to Pd (spins opposed in all of the Cu–Pd pairs at 4.11 Å and all at 4.43 Å)", "energy_meV_per_magnetic_atom": 0}, {"order": "spins opposed in half of the Cu–Pd pairs at 4.11 Å and none at 4.43 Å", "energy_meV_per_magnetic_atom": 56}, {"order": "spins opposed in half of the Cu–Pd pairs at 4.11 Å and all at 4.43 Å", "energy_meV_per_magnetic_atom": 57}]}, "structure": {"cell": {"a": 5.818, "c": 8.831}, "sites": [["Tl", "4d", 0, 0.5, 0.25], ["Cu", "2a", 0, 0, 0], ["Pd", "2b", 0, 0, 0.5], ["F", "4e", 0, 0, 0.2569], ["F", "8h", 0.2346, 0.2346, 0]], "relaxed_in": "r²SCAN+U (U = 3 eV on Cu)", "starting_structure": "a calculated one from the Open Quantum Materials Database"}, "ground_state": {"method": "r²SCAN+U", "program": "dft", "energy_above_hull_meV_per_atom": 10}, "notes_on_the_results": {"notes": ["By their coarse meshes of k-points, the list's energies can be several meV off.", "The crystal's relaxation began in space group Fm-3m with 10 atoms in the primitive cell, and didn't keep that symmetry.", "Spins are opposed in all of the Cu–Pd pairs at 4.11 Å and in none at 4.42 Å. The spins form alternating (100) layers, 2.9 Å apart. In the usual cubic axes of the undistorted crystal, they are (110) layers. The pairs that F bridges at over 140° are Cu–F–Pd at 4.11 Å (180°), all opposed; and Cu–F–Pd at 4.42 Å (180°), all parallel.", "This is the lowest state found from eight collinear starts. The list's distances and energies, per Cu or Pd atom, are from rougher runs with fewer k-points, on the structure relaxed from parallel spins. With the two compared states relaxed and with the full k-points, this state lies 12.1 meV per Cu or Pd atom below the state that parallel spins led to. Some spins of a parallel start turned over by themselves, so there is no relaxed parallel state to compare with. The list leaves out further states, from +57 up.", "The electrons with a U may settle in several states, and this is the lowest that a search found in this cell. The orbitals with a U have less symmetry than the starting structure, and the atoms were free to follow. A run that starts from free atoms' orbitals, with high parallel spins, ends instead in a metal. That lies 22 meV per atom above the lowest state that a search of the orbitals finds, with both on a starting guess that a learned potential had relaxed and DFT hadn't.", "The crystal has moments on Pd, which has no U, and in our tests on such compounds the gap in r²SCAN+U was typically a third of HSE06's."]}}